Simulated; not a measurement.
{"formula": "Np2C3", "space_group": "I-43d", "property": "core-level shift in X-ray photoemission", "of": {"line": "C 1s", "reference": "graphite, in space group 194"}, "method": {"name": "r²SCAN without spin–orbit coupling, with a core electron lifted to the Fermi level on one atom in a supercell of 40 atoms, and the valence electrons relaxed (ΔSCF). Our own script subtracts the reference crystal's result", "program": "VASP 6.6.1", "known_error": "Our only tests on magnets were ten lines of Fe, Co, Ni, NiO, Co₃Sn₂S₂, CuBi₂O₄ and VN (to which r²SCAN gives moments), of which divalent Cu's lay 1.5 eV below the measured one, and the others from 0.7 below to 0.4 above, while in ionic oxides without moments most lines were about 1 eV too high."}, "notes": ["The f states of Np are treated as ordinary bands, without spin–orbit coupling or a correction for their correlation. If they lie at the Fermi level, both the hole's screening and the energy, which is counted from there, are less sure than usual.", "A positive shift is a higher binding energy than the reference's. The initial-state part is from the level's depth in the ground state, and the screening part is positive where the hole is screened less well than in the reference. Satellites, vibrations and surfaces are left out.", "The level's depth is from the crystal's own cell, and the screening part from two runs of the supercell with the same settings, with the hole and without. There the hole's atom is a species of its own, and the others may have softer PAW files.", "The reference was calculated at its measured structure.", "The remaining notes are on the crystal's structure and ground state.", "A partly filled 5f shell has several states in r²SCAN, and a calculation can end in one that is up to 0.1 eV per atom above the lowest, with another gap and another ranking of the magnetic orders. In our tests, r²SCAN's volumes for metals with moments on uranium, plutonium or americium ran from 6% too small to 15% too large.", "The ground state's moments on neptunium are the spins alone, without the orbital moments that spin–orbit coupling brings. The real moments on neptunium, and their order, may be quite different, and in many such metals they vanish.", "DFT can miss strong correlation in the 5f bands of neptunium, so the real states at the Fermi level may be quite different.", "r²SCAN can give a metal moments that are too large, or that the real one lacks, and can choose the wrong order."], "caution": "The crystal's structure or ground state is in some doubt; see the notes after the results.", "structure": {"cell": {"a": 8.235}, "sites": [["Np", "16c", 0.0481, 0.0481, 0.0481], ["C", "24d", 0.291, 0, 0.25]], "relaxed_in": "r²SCAN", "starting_structure": "a calculated one from the Materials Project"}, "values": {"binding_energy_from_the_fermi_level_eV": 282.49, "binding_energy_shift_eV": -1.91, "initial_state_part_eV": -0.62, "screening_part_eV": -1.29, "counted_from": "the Fermi level", "reference_counted_from": "the Fermi level"}, "ground_state": {"method": "r²SCAN", "program": "our DFT code", "energy_above_hull_meV_per_atom": 0, "magnetic_order": "antiferromagnetic"}, "notes_on_the_results": {"notes": ["The spins were started in the crystal's antiferromagnetic order. The reference, graphite, is calculated with no moments allowed, so any shift includes what the moments themselves do.", "The remaining notes are on the crystal's structure and ground state.", "In its magnetic order, a distortion strains the crystal by up to 0.8% and shifts atoms by up to 0.03 Å, which is averaged out in the structure that is given."]}, "run_times": {"this_property": ["VASP, r²SCAN ground state with its core levels, 2 runs: 23 s (4 atoms, 7,290 k-points) and 25 min (20 atoms, 7×7×7 k-mesh, spin-polarised) on 16 vCPUs.", "VASP, r²SCAN ΔSCF core-level binding energy from a ground state and a core-hole run, 2 runs (48 k-points): 6.3 min (96 atoms) and 96 min (40 atoms, spin-polarised) on 16 vCPUs.", "Together these used 34 vCPU-hours.", "Its runs, timed or not, include those on its reference."]}}